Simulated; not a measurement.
{"formula": "RuOsSb4", "space_group": "P2/m", "property": "orbital make-up of the electronic states", "method": {"name": "r²SCAN, with Löwdin's projections of the states", "program": "our DFT code", "known_error": "In our tests on 61 crystals, our DFT code and VASP agreed within 0.05 eV on a centre and 1 point on a share nine times in ten, but another choice of orbitals often changes a share by 10 to 60% of itself, and typically moves a centre by 0.1 eV, or by 0.3 for an early metal's d and 0.7 for a metal's p."}, "notes": ["Our DFT code projects the states on free atoms' orbitals, made orthogonal by Löwdin's method, and our own script averages over energy, so counts and shares are approximate.", "A shell's centre is the mean energy of the middle 80% of its filled states, over all its element's atoms, and its marks are the means around their 10% and 90% points. Its count includes its share of the bonds, so a formally empty shell has one too.", "Energies are from the valence-band top, and states are counted down to −12 eV, or −17 for Sb 5s and Sb 5p. A shell may have gaps between its marks, so its centre is a mean and needn't be a level. Weight in a distant band can pull a mark far out, and the centre too.", "The shares of the highest filled and the lowest empty state are means over any states that are degenerate with them. Those within 0.3 eV can differ, since a flatter band nearby can outweigh that state.", "The rest of the states lies in shells that aren't named, such as most elements' outer s, or in no orbital, as between the atoms. Most metals' empty p shells aren't projected on, so their neighbours' counts and shares take in part of that weight.", "These states are calculated without spin–orbit coupling, which would split Os 5d and Sb 5p."], "caution": "The crystal's structure or ground state is in some doubt; see the notes after the results.", "structure": {"cell": {"a": 5.972, "b": 3.229, "c": 6.719, "beta": 90.07}, "sites": [["Ru", "1a", 0, 0, 0], ["Os", "1h", 0.5, 0.5, 0.5], ["Sb", "2m", 0.1819, 0, 0.6416], ["Sb", "2n", 0.3174, 0.5, 0.1408]], "relaxed_in": "r²SCAN", "starting_structure": "a calculated one from the Open Quantum Materials Database"}, "values": {"filled_shells": {"Ru 4d": {"electrons_per_atom": 7.6, "centre_eV": -2.23, "lower_mark_eV": -4.7, "upper_mark_eV": -0.8}, "Os 5d": {"electrons_per_atom": 7.3, "centre_eV": -2.38, "lower_mark_eV": -5.2, "upper_mark_eV": -0.7}, "Sb 5s": {"electrons_per_atom": 1.6, "centre_eV": -9.4, "lower_mark_eV": -11.5, "upper_mark_eV": -4.7}, "Sb 5p": {"electrons_per_atom": 3.2, "centre_eV": -3.28, "lower_mark_eV": -7.0, "upper_mark_eV": -0.8}}, "shares_within_0.3_eV_of_the_valence_band_top_percent": {"Sb 5p": 63, "Os 5d": 21, "Ru 4d": 10, "Sb 5s": 2, "the rest": 4}, "shares_within_0.3_eV_of_the_conduction_band_bottom_percent": {"Ru 4d": 45, "Sb 5p": 29, "Os 5d": 22, "Sb 5s": 3, "the rest": 2}, "shares_of_the_highest_filled_state_percent": {"Sb 5p": 76, "Os 5d": 16, "Sb 5s": 3, "the rest": 4}, "shares_of_the_lowest_empty_state_percent": {"Ru 4d": 37, "Sb 5p": 30, "Os 5d": 30, "Sb 5s": 2, "the rest": 1}}, "ground_state": {"method": "r²SCAN", "program": "our DFT code", "energy_above_hull_meV_per_atom": 0, "magnetic_order": "none"}, "notes_on_the_results": {"notes": ["The remaining notes are on the crystal's structure and ground state.", "In r²SCAN, a gap as narrow as this crystal's is often half the real one, or less."]}, "run_times": {"this_property": ["Our DFT code, r²SCAN single point with density of states (6 atoms, 225 k-points, 1,530-point k-mesh for the density of states): 24 s on 16 vCPUs (Intel Xeon)."]}}